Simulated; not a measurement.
{"series": "Responses to fields and strains: Hf0.5Zr0.5O2 with 2 Gd on cation sites, 1 X on cation sites and 1 anion vacancy, in a cell of 32 formula units, stress-free", "what_changes": "the element X", "about": "These values are gathered from the members' own records, and the series may have further members that aren't given here. A pair of members is compared in the methods that have both. The methods disagree on it if two put it in opposite orders, each by more than any stated margin, and it's otherwise too close to tell if one is within that margin. Signs are counted likewise. A percentage is null where the mean size is within the margin. Agreement between methods doesn't show that they're right.", "quantities": [{"quantity": "the polar phase's mean static permittivity", "methods_and_checks": ["DFT, for one domain at 0 K, from structures that the learned potential PET-MAD proposed. Each functional has its own relaxations. Against measurements, the static permittivity of stress-free cells in r²SCAN+rVV10 had errors of −31 to +145% (8 values) in HfO2 and its alloys and −11 to +27% (6 values) in ZrO2 and its alloys."], "members": [{"member": "Si", "r²SCAN+rVV10": 24.5, "r²SCAN": 25.0, "PBEsol": 25.8, "LDA": 24.6, "HSE06": 23.6}, {"member": "Ge", "r²SCAN+rVV10": 24.6, "r²SCAN": 25.1, "PBEsol": 26.2, "LDA": 25.1, "HSE06": 24.1}, {"member": "Ce", "r²SCAN+rVV10": 23.9, "r²SCAN": 24.6, "PBEsol": 25.3, "LDA": 24.1, "HSE06": 23.8}, {"member": "Ti", "r²SCAN+rVV10": 24.8, "r²SCAN": 25.9, "PBEsol": 26.2, "LDA": 24.6, "HSE06": 25.6}], "agreement": {"margin": 0.2, "all methods": {"on_each_member's_sign": {"agree": 4, "disagree": 0}, "on_each_pair's_order": {"agree": 2, "disagree": 1, "too_close_to_tell": 3}}, "r²SCAN against r²SCAN+rVV10": {"on_each_member's_sign": {"agree": 4, "disagree": 0}, "on_each_pair's_order": {"agree": 4, "disagree": 0, "too_close_to_tell": 2}, "mean_difference": 0.7, "mean_absolute_difference_as_percent_of_the_mean_size": 2.9, "mean_absolute_difference_in_changes_between_members_as_percent_of_their_mean_size": 71.4}, "PBEsol against r²SCAN+rVV10": {"on_each_member's_sign": {"agree": 4, "disagree": 0}, "on_each_pair's_order": {"agree": 4, "disagree": 0, "too_close_to_tell": 2}, "mean_difference": 1.42, "mean_absolute_difference_as_percent_of_the_mean_size": 5.8, "mean_absolute_difference_in_changes_between_members_as_percent_of_their_mean_size": 32.1}, "LDA against r²SCAN+rVV10": {"on_each_member's_sign": {"agree": 4, "disagree": 0}, "on_each_pair's_order": {"agree": 3, "disagree": 0, "too_close_to_tell": 3}, "mean_difference": 0.15, "mean_absolute_difference_as_percent_of_the_mean_size": 1.0, "mean_absolute_difference_in_changes_between_members_as_percent_of_their_mean_size": 78.6}, "HSE06 against r²SCAN+rVV10": {"on_each_member's_sign": {"agree": 4, "disagree": 0}, "on_each_pair's_order": {"agree": 3, "disagree": 0, "too_close_to_tell": 3}, "mean_difference": -0.175, "mean_absolute_difference_as_percent_of_the_mean_size": 2.4, "mean_absolute_difference_in_changes_between_members_as_percent_of_their_mean_size": 196.4}}}, {"quantity": "the polar phase's e33, in C/m²", "methods_and_checks": ["DFT, for one domain at 0 K, from structures that the learned potential PET-MAD proposed. Each functional has its own relaxations. Signs are for an axis along the polarisation, as counted from the fluorite structure. This quantity wasn't checked against measurements in HfO2 or ZrO2."], "members": [{"member": "Si", "r²SCAN+rVV10": -0.76, "r²SCAN": -0.63, "PBEsol": -0.65, "LDA": -0.92, "HSE06": -0.73}, {"member": "Ge", "r²SCAN+rVV10": -1.15, "r²SCAN": -0.9, "PBEsol": -1.19, "LDA": -1.38, "HSE06": -0.8}, {"member": "Ce", "r²SCAN+rVV10": -1.43, "r²SCAN": -1.27, "PBEsol": -1.31, "LDA": -1.5, "HSE06": -1.19}, {"member": "Ti", "r²SCAN+rVV10": -1.22, "r²SCAN": -1.29, "PBEsol": -1.17, "LDA": -1.25, "HSE06": -1.9}], "agreement": {"margin": 0.015, "all methods": {"on_each_member's_sign": {"agree": 4, "disagree": 0}, "on_each_pair's_order": {"agree": 4, "disagree": 2}}, "r²SCAN against r²SCAN+rVV10": {"on_each_member's_sign": {"agree": 4, "disagree": 0}, "on_each_pair's_order": {"agree": 5, "disagree": 1}, "mean_difference": 0.117, "mean_absolute_difference_as_percent_of_the_mean_size": 13.4, "mean_absolute_difference_in_changes_between_members_as_percent_of_their_mean_size": 47.6}, "PBEsol against r²SCAN+rVV10": {"on_each_member's_sign": {"agree": 4, "disagree": 0}, "on_each_pair's_order": {"agree": 5, "disagree": 1}, "mean_difference": 0.06, "mean_absolute_difference_as_percent_of_the_mean_size": 7.0, "mean_absolute_difference_in_changes_between_members_as_percent_of_their_mean_size": 26.0}, "LDA against r²SCAN+rVV10": {"on_each_member's_sign": {"agree": 4, "disagree": 0}, "on_each_pair's_order": {"agree": 5, "disagree": 1}, "mean_difference": -0.123, "mean_absolute_difference_as_percent_of_the_mean_size": 10.7, "mean_absolute_difference_in_changes_between_members_as_percent_of_their_mean_size": 33.2}, "HSE06 against r²SCAN+rVV10": {"on_each_member's_sign": {"agree": 4, "disagree": 0}, "on_each_pair's_order": {"agree": 5, "disagree": 1}, "mean_difference": -0.015, "mean_absolute_difference_as_percent_of_the_mean_size": 28.5, "mean_absolute_difference_in_changes_between_members_as_percent_of_their_mean_size": 158.7}}}, {"quantity": "the polar phase's d33 with its plane clamped, in pm/V", "methods_and_checks": ["DFT, for one domain at 0 K, from structures that the learned potential PET-MAD proposed. Each functional has its own relaxations. Signs are for an axis along the polarisation, as counted from the fluorite structure. This quantity wasn't checked against measurements in HfO2 or ZrO2."], "members": [{"member": "Si", "r²SCAN+rVV10": -1.81, "r²SCAN": -1.43, "PBEsol": -1.5, "LDA": -2.24, "HSE06": -1.74}, {"member": "Ge", "r²SCAN+rVV10": -2.96, "r²SCAN": -2.28, "PBEsol": -3.31, "LDA": -3.61, "HSE06": -1.96}, {"member": "Ce", "r²SCAN+rVV10": -3.9, "r²SCAN": -3.44, "PBEsol": -3.68, "LDA": -4.03, "HSE06": -3.11}, {"member": "Ti", "note": "Its own record lists a doubt. The polar phase's softest strain has a modulus of 76 GPa in r²SCAN+rVV10, 66 GPa in r²SCAN, 71 GPa in PBEsol, 78 GPa in LDA and 36 GPa in HSE06, so the constants d that involve it are uncertain.", "r²SCAN+rVV10": -3.19, "r²SCAN": -3.42, "PBEsol": -3.17, "LDA": -3.26, "HSE06": -6.08}], "agreement": {"margin": 0.05, "all methods": {"on_each_member's_sign": {"agree": 4, "disagree": 0}, "on_each_pair's_order": {"agree": 4, "disagree": 2}}, "r²SCAN against r²SCAN+rVV10": {"on_each_member's_sign": {"agree": 4, "disagree": 0}, "on_each_pair's_order": {"agree": 5, "disagree": 0, "too_close_to_tell": 1}, "mean_difference": 0.323, "mean_absolute_difference_as_percent_of_the_mean_size": 14.8, "mean_absolute_difference_in_changes_between_members_as_percent_of_their_mean_size": 43.2}, "PBEsol against r²SCAN+rVV10": {"on_each_member's_sign": {"agree": 4, "disagree": 0}, "on_each_pair's_order": {"agree": 5, "disagree": 1}, "mean_difference": 0.05, "mean_absolute_difference_as_percent_of_the_mean_size": 7.6, "mean_absolute_difference_in_changes_between_members_as_percent_of_their_mean_size": 33.5}, "LDA against r²SCAN+rVV10": {"on_each_member's_sign": {"agree": 4, "disagree": 0}, "on_each_pair's_order": {"agree": 5, "disagree": 1}, "mean_difference": -0.32, "mean_absolute_difference_as_percent_of_the_mean_size": 10.8, "mean_absolute_difference_in_changes_between_members_as_percent_of_their_mean_size": 31.4}, "HSE06 against r²SCAN+rVV10": {"on_each_member's_sign": {"agree": 4, "disagree": 0}, "on_each_pair's_order": {"agree": 5, "disagree": 1}, "mean_difference": -0.258, "mean_absolute_difference_as_percent_of_the_mean_size": 40.1, "mean_absolute_difference_in_changes_between_members_as_percent_of_their_mean_size": 190.6}}}, {"quantity": "the tetragonal phase's mean static permittivity", "methods_and_checks": ["DFT, for one domain at 0 K, from structures that the learned potential PET-MAD proposed. Each functional has its own relaxations. Against measurements, the static permittivity of stress-free cells in r²SCAN+rVV10 had errors of −31 to +145% (8 values) in HfO2 and its alloys and −11 to +27% (6 values) in ZrO2 and its alloys."], "members": [{"member": "Si", "note": "In r²SCAN the tetragonal cell has distorted with the cell's own period, and only 51% of the Hf and Zr that could have eight bonds keep them. That can halve its permittivity. The other methods are in a less distorted form.", "r²SCAN+rVV10": 34.8, "r²SCAN": 29.6, "PBEsol": 36.7, "LDA": 32.3, "HSE06": 36.9}, {"member": "Ge", "r²SCAN+rVV10": 35.2, "r²SCAN": 40.1, "PBEsol": 37.6, "LDA": 33.5, "HSE06": 36.5}, {"member": "Ce", "note": "In r²SCAN the tetragonal cell has distorted with the cell's own period, and only 71% of the Hf and Zr that could have eight bonds keep them. That can halve its permittivity. The other methods are in a less distorted form.", "r²SCAN+rVV10": 44.4, "r²SCAN": 45.9, "PBEsol": 47.8, "LDA": 40.5, "HSE06": 47.6}, {"member": "Ti", "r²SCAN+rVV10": 40.3, "r²SCAN": 47.0, "PBEsol": 42.5, "LDA": 35.8, "HSE06": 43.1}], "agreement": {"margin": 0.4, "all methods": {"on_each_member's_sign": {"agree": 4, "disagree": 0}, "on_each_pair's_order": {"agree": 4, "disagree": 1, "too_close_to_tell": 1}}, "r²SCAN against r²SCAN+rVV10": {"on_each_member's_sign": {"agree": 4, "disagree": 0}, "on_each_pair's_order": {"agree": 4, "disagree": 1, "too_close_to_tell": 1}, "mean_difference": 1.98, "mean_absolute_difference_as_percent_of_the_mean_size": 11.8, "mean_absolute_difference_in_changes_between_members_as_percent_of_their_mean_size": 115.3}, "PBEsol against r²SCAN+rVV10": {"on_each_member's_sign": {"agree": 4, "disagree": 0}, "on_each_pair's_order": {"agree": 5, "disagree": 0, "too_close_to_tell": 1}, "mean_difference": 2.48, "mean_absolute_difference_as_percent_of_the_mean_size": 6.4, "mean_absolute_difference_in_changes_between_members_as_percent_of_their_mean_size": 13.9}, "LDA against r²SCAN+rVV10": {"on_each_member's_sign": {"agree": 4, "disagree": 0}, "on_each_pair's_order": {"agree": 5, "disagree": 0, "too_close_to_tell": 1}, "mean_difference": -3.15, "mean_absolute_difference_as_percent_of_the_mean_size": 8.1, "mean_absolute_difference_in_changes_between_members_as_percent_of_their_mean_size": 28.9}, "HSE06 against r²SCAN+rVV10": {"on_each_member's_sign": {"agree": 4, "disagree": 0}, "on_each_pair's_order": {"agree": 5, "disagree": 0, "too_close_to_tell": 1}, "mean_difference": 2.35, "mean_absolute_difference_as_percent_of_the_mean_size": 6.1, "mean_absolute_difference_in_changes_between_members_as_percent_of_their_mean_size": 18.9}}}, {"quantity": "the monoclinic phase's mean static permittivity", "methods_and_checks": ["DFT, for one domain at 0 K, from structures that the learned potential PET-MAD proposed. Each functional has its own relaxations. Against measurements, the static permittivity of stress-free cells in r²SCAN+rVV10 had errors of −31 to +145% (8 values) in HfO2 and its alloys and −11 to +27% (6 values) in ZrO2 and its alloys."], "members": [{"member": "Si", "r²SCAN+rVV10": 18.3, "r²SCAN": 18.6, "PBEsol": 19.0, "LDA": 18.1, "HSE06": 17.9}, {"member": "Ge", "r²SCAN+rVV10": 18.4, "r²SCAN": 18.9, "PBEsol": 19.3, "LDA": 18.3, "HSE06": 18.3}, {"member": "Ce", "r²SCAN+rVV10": 18.8, "r²SCAN": 19.3, "PBEsol": 19.7, "LDA": 18.7, "HSE06": 18.5}, {"member": "Ti", "r²SCAN+rVV10": 18.8, "r²SCAN": 19.2, "PBEsol": 19.7, "LDA": 18.6, "HSE06": 18.5}], "agreement": {"margin": 0.2, "all methods": {"on_each_member's_sign": {"agree": 4, "disagree": 0}, "on_each_pair's_order": {"agree": 2, "disagree": 0, "too_close_to_tell": 4}}, "r²SCAN against r²SCAN+rVV10": {"on_each_member's_sign": {"agree": 4, "disagree": 0}, "on_each_pair's_order": {"agree": 4, "disagree": 0, "too_close_to_tell": 2}, "mean_difference": 0.425, "mean_absolute_difference_as_percent_of_the_mean_size": 2.3, "mean_absolute_difference_in_changes_between_members_as_percent_of_their_mean_size": 36.8}, "PBEsol against r²SCAN+rVV10": {"on_each_member's_sign": {"agree": 4, "disagree": 0}, "on_each_pair's_order": {"agree": 4, "disagree": 0, "too_close_to_tell": 2}, "mean_difference": 0.85, "mean_absolute_difference_as_percent_of_the_mean_size": 4.6, "mean_absolute_difference_in_changes_between_members_as_percent_of_their_mean_size": 31.6}, "LDA against r²SCAN+rVV10": {"on_each_member's_sign": {"agree": 4, "disagree": 0}, "on_each_pair's_order": {"agree": 4, "disagree": 0, "too_close_to_tell": 2}, "mean_difference": -0.15, "mean_absolute_difference_as_percent_of_the_mean_size": 0.8, "mean_absolute_difference_in_changes_between_members_as_percent_of_their_mean_size": 21.1}, "HSE06 against r²SCAN+rVV10": {"on_each_member's_sign": {"agree": 4, "disagree": 0}, "on_each_pair's_order": {"agree": 2, "disagree": 0, "too_close_to_tell": 4}, "mean_difference": -0.275, "mean_absolute_difference_as_percent_of_the_mean_size": 1.5, "mean_absolute_difference_in_changes_between_members_as_percent_of_their_mean_size": 47.4}}}]}